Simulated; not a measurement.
{"formula": "Bi2OSe2", "space_group": "P4/nmm", "property": "refractive index and optical absorption", "method": {"name": "r²SCAN+rVV10 by independent particles, moved to HSE06's gap, without excitons, local fields, phonons or spin–orbit coupling", "program": "dft", "known_error": "In our test on PbTe, whose gap spin–orbit coupling nearly closes, this method falsely made it a solar cell of 28% efficiency."}, "notes": ["Local fields would lower the index and the absorption most for light polarised perpendicular to its layers. In our tests on four layered semiconductors, that index less the one within the layers was 0.2 to 0.6 too high, so a large birefringence may be half the real one, and a small one many times too small or of the wrong sign. If p, d or f levels of Bi form a band edge, spin–orbit coupling mixes them, which can shrink the spread between polarisations.", "The onsets share the error of HSE06's gap. In our tests on 56 compounds of Tl, Pb or Bi, HSE06 without spin–orbit coupling missed the measured gap by 0.5 eV on average, and was usually too wide.", "Coordinates of k are in the reciprocal axes of the conventional cell.", "The remaining notes are on the crystal's structure and ground state.", "The ground state's two gaps alone don't show whether spin–orbit coupling has inverted the bands.", "Without spin–orbit coupling, the gap in r²SCAN+rVV10 of a compound of Pb, Bi or Po can be far wider than the real one, as it is in PbTe and Bi₂Te₃.", "With spin–orbit coupling a gap in r²SCAN+rVV10 is usually too narrow, unless the bands are inverted, so it needn't be nearer the real one than the gap without."], "caution": "Some of these results are doubtful; see the notes after them.", "values": {"refractive_index_at_long_wavelengths": 4.02, "electronic_permittivity": 16.2, "refractive_index_at_589_nm": 4.09, "refractive_index_at_589_nm_by_polarisation": {"across c": 4.44, "along c": 3.68}, "birefringence_at_long_wavelengths": 1.11, "birefringence_at_589_nm": 0.757, "abbe_number": null, "onset_of_direct_absorption_at_1_per_μm_eV": 1.11, "onset_above_band_gap_eV": 0.01, "onset_of_direct_absorption_at_10_per_μm_eV": 1.45, "direct_absorption_at_589_nm_per_μm": 61, "efficiency_of_an_ideal_solar_cell_0.5_μm_thick_by_direct_absorption_percent": 32.6}, "structure": {"origin_choice": 2, "cell": {"a": 4.04, "c": 14.621}, "sites": [["Bi", "2c", 0.25, 0.25, 0.0835], ["Bi", "2c", 0.25, 0.25, 0.6365], ["O", "2a", 0.75, 0.25, 0], ["Se", "2c", 0.25, 0.25, 0.3999], ["Se", "2c", 0.25, 0.25, 0.8168]], "relaxed_in": "r²SCAN+rVV10", "starting_structure": "a calculated one from the Materials Project"}, "ground_state": {"method": "r²SCAN+rVV10", "program": "dft", "energy_above_hull_meV_per_atom": 32, "magnetic_order": "none"}, "notes_on_the_results": {"notes": ["Spin–orbit coupling takes much of HSE06's gap, so this spectrum, which lacks it, may be far from the real one.", "Every transition is moved up by 0.14 eV, which makes the least direct gap 1.11 eV, as in HSE06. That is also its band gap, to within 0.02 eV.", "The transition across r²SCAN+rVV10's least direct gap, at a point near k = (0.47, 0, 0.48), is allowed: its Kane energy 2|p|²/m is 2.1 eV, as a mean over polarisations (3.1 across c and 0.00 along c).", "Some polarisation reaches 1 per μm at 1.11 eV, and at 1.65 eV all of them do, a spread of 0.54 eV. By axis, it is first reached at 1.11 eV across c and 1.65 eV along c.", "Up to 8 eV, the mean ε₂, smoothed, has peaks of 23 at 2.1 eV and 14 at 4.8 eV.", "Light of 589 nm lies above the direct gap, so the index there is the real part of a complex one, which we haven't tested and which can change fast with the wavelength. The mean index doesn't rise from 656 nm to 486, where it is 4.95 and 3.32, so it has no Abbe number.", "Sunlight (AM1.5G) offers 44.2 mA/cm² above the band gap of 1.10 eV, of which a film 500 nm thick on a mirror, with no reflection at its front, absorbs 43.8. With only the radiative loss of a perfect absorber with that gap, a film's efficiency would be 32.6%.", "Spin–orbit coupling, which is left out, narrows the least direct gap by 0.65 eV, and may move the onsets by as much. A solar cell's efficiency could be far from this one.", "Spin–orbit coupling may invert these bands, which would make this spectrum's edge false."]}, "run_times": {"this_property": ["HSE06 single point with band energies (10 atoms, 98 k-points, bands at 3 k-points): 61 s on 16 vCPUs (AMD EPYC).", "r²SCAN+rVV10 single point with independent-particle optics, 2 runs (10 atoms, 64 k-points): 37 s (1 k-point for the optics, 16 empty bands) and 4.0 min (45 empty bands) on 4 vCPUs.", "Together these used 35 vCPU-minutes."]}}